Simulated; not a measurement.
{"film": "Ir", "face": "Ir(100)", "precursor": "Ir(C2H4)2Cp", "co_reactants": ["H2O"], "abbreviations": {"CpH": "cyclopentadiene, C5H6", "Cp": "cyclopentadienyl, C5H5"}, "about": "A calculated cycle of thermal atomic layer deposition (ALD), in growth on one face of the film itself, so it says nothing of nucleation on another material. Its values are calculated, and use a measurement only where they say so. The precursor and the process may never have been tried, and volatility wasn't calculated. * marks an adsorbed species, (g) a gas and (s) a solid. Formulas show which atoms are joined, and no multiple bonds.", "caveat": "In rev-vdW-DF2's tests of this slab with Cl, CO and an adatom, a finer k-mesh than the energies' moved an energy of adsorption by up to 0.009 eV (0.5%), a wider cell (where the site was the same) by 0.02 eV (0.9%), and more held layers by 0.06 eV (3.3%), where the percentages are of those energies' mean size. This face is as it was cut. A real clean Ir(100) takes on a denser, nearly hexagonal top layer, which many adsorbates undo, and which wasn't calculated.", "series": ["Thermal ALD on Ir(100) with H2O, in which the metal's precursor changes", "Thermal ALD on Ir(100) from Ir(C2H4)2Cp, in which the co-reactant changes", "Thermal ALD from Ir(C2H4)2Cp and H2O, in which the film or its face changes"], "conditions": "Ir(C2H4)2Cp at 10 Pa for 2 s, then H2O at 100 Pa for 10 s, each followed by 5 s in vacuum.", "method": {"slab": "The slab was cut from the crystal at rev-vdW-DF2's lattice (a = 3.859 Å), and is 7.7 Å thick, with its lowest 60% of atoms held. In rev-vdW-DF2 its surface energy is 22% above that of the lowest face that was tried, (111).", "dft": "Plane-wave PAW DFT in our DFT code. Each adsorbed fragment and each step was calculated alone on a slab about 11 to 14 Å wide. Learned potentials proposed poses and paths, and rev-vdW-DF2 gave the structures and the adsorbates' harmonic vibrations. r²SCAN+rVV10, optB88-vdW and RPBE are single points on those. optB88-vdW is close kin to rev-vdW-DF2, so their agreement shows little. RPBE has no dispersion, and can leave a molecule unbound on those structures, which acts as a false barrier to its landing, so its kinetics means little for bulky precursors.", "network": "The steps were listed by rule: the loss of each ligand, the scissions of small fragments, chosen transfers of H and of ligands, and the ways to volatile products. A step outside that list may be faster. A metal complex or silane that any of our cycles doses is taken only in the pose in which it lands, even where a step makes it on the face. Some have a form that is lower by 0.2 to about 2 eV, so such a step can be far too slow. A larger ligand breaks down only by the one or two routes that a rough search with the learned potential PET-MAD found easiest, and takes H in one order. That choice matters: for one Ru precursor, adding other cycles' carbon fragments cut the growth 7 to 600 times, and the precursor's own deposition thousands of times.", "rates": "Harmonic transition-state theory, on the adsorbates' own modes less a saddle's lowest, with those under 50 cm⁻¹ raised to that, and ideal gases with their full entropy. There's no tunnelling, and equivalent paths count once. Diffusion and a molecule's landing in its adsorbed state are assumed to have no barrier. An atom joins or leaves a solid, with no barrier, as a bare adatom. On a flat face a lone one usually lies well above the solid, so the last ligand may leave more easily at a real step or island. A metal atom can also do so with one of the face's O, as at a kink, and in a further run with one halogen. Either can give etching, which may or may not be real. Where DFT's layers of a compound film's own elements, or of Al or Zn, gather into islands, atoms also pass straight between those and the solids, which can speed etching as well as growth, though a step's values are a lone adatom's. Other atoms first have to leave theirs.", "simulation": "Our own mean-field rate equations, with 15 sites a nm² and nothing fitted to measurements, ran from the clean face for up to 100 cycles. Residues can go on building up for thousands, so even a growth that isn't marked as still changing may later fall, or stop. By-products never return, one with a metal, Si or B but no C or H leaves no faster than its vapour pressure in that functional allows (where it isn't also a reactant, and the calculated solids and 100 Pa of O2 can make it up; RPBE's is often many powers of ten above the others', and can give false etching), and the face keeps its structure. In a cycle, residues stay on top and block the face, and a solid that their chemical potentials favour is only noted. The precursor was also run by itself, on the steps that all its cycles on this face share, and once more with its metal's carbides, nitrides, oxides and phosphides free to grow and one atomic layer of the film within reach. Any carbon of its own can also become graphite, with no barrier, in a third such run, and in no other. In those three its own O, and its N except on a nitride, are crowded as its other fragments are. No other solid has a surface of its own, so the model can miss the growth of an oxide that ends a real window. The cycles ended sooner only where they repeated exactly, or were very slow to integrate. Any others are marked as still changing if their deposit varied by over 5% plus 0.005 atoms a nm² in the last 30, unless they swing. A swing's mean can depend on the time steps. Bare foreign adatoms that are under 1e-20 a site name no solid, unless the face also holds islands of them, or bare carbon chains.", "crowding": "A fragment's binding weakens as in DFT's layers of it, or of one with the same two or more atoms other than H, and steeply beyond the densest, which a small cell can make too sharp for a large ligand. Any other, and NH3, is raised by the layer's spreading pressure times its van der Waals footprint, and if it's volatile by at most its binding. Any attraction in DFT's layers is left out, unless single atoms gather into islands. A gas with a calculated vapour pressure counts as volatile above 1e-4 Pa, a sharp switch that can itself start or stop the growth. Only this cycle's own layers lend their curves, so another cycle on this face may crowd the same fragment differently. A molecule that may lie on top of the layer takes almost no room, so one that evaporates slowly can pile up past a layer. A metal complex's saddle is raised as its reactants are, and any other by the mean of its two sides. There are no hydrogen bonds between unlike species, so NH3 and H2O are hindered too much. In 5678 of our rev-vdW-DF2 calculations of a fragment or a saddle in a layer of another, made after this rule was chosen, the mean rise was 0.52 eV, and 0.80 eV by this rule, whose mean error was 0.50 eV (77% of the rises' mean size). 40% of those layers were of O, CO, Cl or F, and 75% on pure metals. A full layer can jam, since a step's products need their whole size in it, which can give a false lack of growth. Growth can be very sensitive to those sizes: making one residue 7% smaller cut one cycle's a hundredfold, and giving fragments that differ only in H their own sizes, in place of one, moved some onsets by over 200 K, in several functionals alike. The model also assumes that H crowds only H, that bare metal atoms crowd only each other, that a co-reactant's own O, N, halogen, Si, B, Al or Zn species crowd only each other (but for O beside a halide or oxide precursor), and that all the rest crowd each other. In DFT's layers those groups do crowd each other. The assumption stands in for a real layer's defects and for reactions on top of it, so the groups' amounts can add up to more than a real face holds. One further run has a single group. Where a layer was calculated in two cells, and its lone fragment binds more strongly in the wider one than in the narrower, that gain is left out, as is any smaller repulsion."}, "checks_against_measurements": ["This model missed our pass mark against published processes (70% of each outcome right, and temperatures within 50 K, better than guessing their median and 75% in order). So did an earlier version, whose cases guided its changes. It ran at its own doses, on flat faces, and is fitted to no case, but wasn't built blind to any. Growth counted, self-limited or not, at any temperature that the paper tried, unless one foreign solid stayed favoured. The figures are rev-vdW-DF2's. Its new cases are too few for a pass. Of 6 processes that grew the metal, it grew it in 3, but all of those are just old cases with one more dose. In 6 that grew an oxide or a nitride, it grew no metal, but nothing else either. For 7 precursors, its temperatures of decomposition were a mean 219 K from the published ones (42% of the absolute temperature; +162 K with its sign), or 120 K (23%; +40 K) if their carbon can become graphite, against 85 K for guessing their median. Many of the published ones are only upper bounds, and one is disputed. On the old cases, which are no test of the changes, it grew the metal in 19 of the 24 that did (RPBE in 4, and rev-vdW-DF2 in 2 if every adsorbate crowds every other), and wrongly in 3 of the 11 that didn't. It was off by 78 K (16%; +58 K) in 18 lowest reported temperatures of growth, against 47 K for guessing, and by 267 K (50%; +255 K) in 8 of decomposition, or 126 K (24%; +37 K) with graphite, against 86 K. Temperatures outside 50 to 650 °C count as those ends, and without graphite 9 of the 15 precursors didn't decompose below 650 °C. Most of the processes that grew the metal burn the ligands of Ru, Rh or Ir, and none confirms the model's growth from a chloride, or of a silicide or an aluminide.", "The model also missed our pass mark on published processes for Co, Cu, Ni, Pt, W and four nitrides, with no silicide or aluminide among them. They were listed beforehand, but the model was then changed after runs on closely related cycles, and a few weren't calculated. In rev-vdW-DF2 it grew the metal in 13 of 15 that did (7 if every adsorbate crowds every other, and 4 in RPBE), though two of those were only a Cu precursor's own decomposition. The count stayed at 13 until more of nitrogen's steps were added, which made it 14, but that came after these results had been seen, so the gain is no test. It grew the metal in just 2 of 12 more that had been set aside as poorer tests. It grew a conducting nitride in 2 of 10 that did, and only from 450 °C. Of 28 that gave an oxide, another nitride or nothing, it wrongly grew the conductor in 11 (4 with that crowding), and nothing in 14. With O₂ or O₃ as the only co-reactant, all 12 processes of Co, Cu, Ni and W really gave oxides, but it gave the metal in 7. It was off by a mean 122 K (23% of the absolute temperature; +89 K with its sign) in 11 lowest reported temperatures of growth, most of all on the nitrides, against 79 K for guessing their median. In 11 temperatures of decomposition, many only bounds and none on Cu or Ni, it was off by 264 K (51%; +264 K), or 135 K (26%; +84 K) with graphite, against 66 K. Those figures count as 650 °C the 2 that didn't grow below that, and the 7 that didn't decompose (1 with graphite).", "Against the tabulated enthalpies of 26 whole reactions of 12 precursors (halides, carbonyls and RuO₄), for each molecule of precursor, the mean absolute error was 1.57 eV (47% of the mean size) in rev-vdW-DF2, 1.59 (47%) in r²SCAN+rVV10, 1.94 (57%) in optB88-vdW and 1.76 (52%) in RPBE. Every one was too far uphill in every method, so the methods' spread doesn't show this error. VASP repeated three of them in all but RPBE, and was a further 0.05 to 0.36 eV uphill (2% to 13% of the error). In rev-vdW-DF2, 93 differences between them of over 0.3 eV (5.1 on average) were 15% off, and 95% had the right sign. So rev-vdW-DF2 missed our pass mark (0.5 eV and 15%). For 3 that burn two precursors' ligands, the mean absolute error was 5.53 eV (8.9% of the mean size) in rev-vdW-DF2, 4.46 (7.1%) in r²SCAN+rVV10, 5.67 (9.1%) in optB88-vdW and 4.88 (7.8%) in RPBE. So rev-vdW-DF2 missed our pass mark (the same).", "Against 15 barriers of small molecules on Ru, Rh, Ir and NiAl, derived from measurements (three are those of functionals that match molecular beams, one of them RPBE), the mean absolute error was 0.41 eV (46% of the mean size) in rev-vdW-DF2, 0.50 (55%) in r²SCAN+rVV10, 0.35 (39%) in optB88-vdW and 0.16 (18%) in RPBE. On average rev-vdW-DF2 put the 7 from the gas 0.56 eV (77%) too low, the 5 splittings on the surface 0.29 eV (31%) too low and the 3 recombinations 0.28 eV (22%) too high. In rev-vdW-DF2, 29 differences between them of over 0.2 eV (0.87 on average) were 58% off, and 86% had the right sign. So rev-vdW-DF2 missed our pass mark (0.2 eV and 25%, with differences under 50% off and 85% right in sign). RPBE met it. Trends between faces are barely tested. No measured case had a halogen, a precursor or a large ligand, or was on Mo or a silicide.", "Against 9 binding energies of H, O and small molecules on Ru, Rh and Ir, derived from measurements, the mean absolute error was 0.33 eV (29% of the mean size) in rev-vdW-DF2, 0.49 (43%) in r²SCAN+rVV10, 0.33 (29%) in optB88-vdW and 0.29 (25%) in RPBE. In rev-vdW-DF2, all of them were too strong. RPBE's error is mostly that of NH₃ and two alkanes, which it binds too weakly or not at all. In rev-vdW-DF2, 7 differences between them of over 0.2 eV (0.61 on average) were 25% off, and 100% had the right sign. So rev-vdW-DF2 missed our pass mark (0.2 eV and 25%, with differences under 50% off and 85% right in sign). Trends between faces are barely tested. No measured case had a halogen, a precursor or a large ligand, or was on Mo or a compound."], "this_network": {"fragments": 70, "steps": {"with a saddle": 93, "with no saddle on their lowest proposed path": 1, "with an estimated top": 3, "dropped, since a fragment of theirs falls apart by itself": 1, "left out for want of a value": 1}, "layers": 13, "left_out": ["C2H5* → CH3* + CH2*"]}, "how_steps_are_given": "Each functional's list is the reaction energy and the barrier (electronic, in eV), and log10 of the rate constant per second at 200, 300 and 400 °C. All are for the bare face, and count from reactants that lie apart, so crowding changes them. A rate is the constant times each reactant's coverage, and a landing's is for one site at its dose's pressure. The bonds and the prefactor are rev-vdW-DF2's, and the prefactor goes with the electronic barrier at 300 °C. The lists of fastest steps rank only scissions, chosen transfers and desorption, and not additions or most other reverse steps, which may be faster.", "cycle": {"simulation": "rev-vdW-DF2's at 325 °C", "outcome": "self-limited growth", "its last cycle's balance for each Ir atom, to two figures, without traces but with side reactions, which an endless supply of gas can make huge": "Ir(C2H4)2Cp(g) + 18 H2O(g) → Ir(s) + 8.9 CO2(g) + 24 H2(g)", "route": "One closed route along that cycle's net flows, for one unit of Ir. Others run beside it, so its net reaction needn't be the balance.", "net": {"reaction": "Ir(C2H4)2Cp(g) + 18 H2O(g) → Ir(s) + 9 CO2(g) + 49/2 H2(g)", "electronic energy, and free energy at 200, 300 and 400 °C with each gas at 1 bar, in eV": {"rev-vdW-DF2": [7.06, -4.49, -6.01, -7.59], "r²SCAN+rVV10": [8.98, -2.57, -4.08, -5.67], "optB88-vdW": [6.1, -5.45, -6.97, -8.55], "RPBE": [6.48, -5.07, -6.58, -8.17]}, "agreement": "The functionals agree on the sign at 300 °C, where they differ by up to 2.89 eV, or 49% of its mean size.", "by_other_methods": {"about": "Enthalpy at 298 K, partly from measurement. The gases and the solid's free atoms are in each method, in Gaussians, with rev-vdW-DF2's vibrations. The atoms condense by their elements' measured enthalpies of sublimation (CRC Handbook, 2000), and a compound forms from its elements in rev-vdW-DF2. It has no spin–orbit coupling, whose lowering of a heavy atom would put deposition further downhill. No rate or simulation uses it. Against the tabulated enthalpies of 12 reductions of gaseous halides and oxides by H₂, the mean absolute error was 0.46 eV (20% of the mean size) in ωB97M-V, 0.55 (23%) in ωB97M(2) and 0.35 (15%) in CCSD(T). So ωB97M-V missed our pass mark (0.5 eV and 15%). On the 26 reactions by which the slabs' methods were checked, the mean absolute error was 0.72 eV (21% of the mean size) in ωB97M-V, 0.85 (25%) in ωB97M(2) and 0.32 (9.4%) in CCSD(T). On the 3 that burn ligands, the mean absolute error was 1.68 eV (2.7% of the mean size) in ωB97M-V, 1.68 (2.7%) in ωB97M(2) and 0.32 (2.1%) in CCSD(T) (on the 1 that gave a value). No scored case had Rh or Ir.", "enthalpy_at_25_°C_eV": {"CCSD(T)": 6.77, "ωB97M-V": 6.58, "ωB97M(2)": 6.64}}}, "doses": [{"dose": "Ir(C2H4)2Cp", "sum": "Ir(C2H4)2Cp(g) + 9/2 O* → Ir(s) + 2 CHCCHC* + 9/2 H2O(g) + C*", "steps": [{"step": "Ir(C2H4)2Cp(g) → Ir(C2H4)2(Cp)*", "rev-vdW-DF2": [-1.6, 0.0, 3.7, 3.6, 3.6], "r²SCAN+rVV10": [-2.0, 0.0, 3.7, 3.6, 3.6], "optB88-vdW": [-1.54, 0.0, 3.7, 3.6, 3.6], "RPBE": [0.09, 0.09, -1.9, -1.6, -1.4]}, {"step": "Ir(C2H4)2(Cp)* → Ir(C2H4)2* + (Cp)*", "note": "Its top is the highest of several saddles.", "rev-vdW-DF2": [-4.13, 0.2, 10.4, 10.7, 10.9], "r²SCAN+rVV10": [-4.46, 0.2, 10.4, 10.7, 10.9], "optB88-vdW": [-4.04, 0.2, 10.4, 10.7, 10.9], "RPBE": [-3.4, 0.18, 10.6, 10.9, 11.1], "bonds_at_the_saddle": "Ir–C 2.59 Å", "log10_prefactor": 12.5}, {"step": "Ir(C2H4)2* → Ir(C2H4)* + C2H4*", "rev-vdW-DF2": [-0.24, 0.19, 10.7, 11.0, 11.3], "r²SCAN+rVV10": [-0.2, 0.2, 10.6, 10.9, 11.2], "optB88-vdW": [-0.28, 0.18, 10.9, 11.2, 11.4], "RPBE": [-0.37, 0.2, 10.6, 11.0, 11.2], "bonds_at_the_saddle": "Ir–C 2.99 Å", "log10_prefactor": 12.7}, {"step": "(Cp)* → CHCHCHCHCH*", "rev-vdW-DF2": [0.34, 0.94, 3.0, 4.7, 5.9], "r²SCAN+rVV10": [0.29, 0.91, 3.4, 5.0, 6.2], "optB88-vdW": [0.36, 0.99, 2.5, 4.3, 5.6], "RPBE": [0.38, 0.98, 2.6, 4.4, 5.6], "bonds_at_the_saddle": "C–C 1.98 Å", "log10_prefactor": 13.0}, {"step": "CHCHCHCHCH* → CHCHCCHCH* + H*", "note": "Its lowest proposed path had no saddle. Any further barrier is the height of a pose on that path over the lowest one.", "rev-vdW-DF2": [-0.85, 0.0, 13.0, 13.1, 13.1], "r²SCAN+rVV10": [-1.06, 0.0, 13.0, 13.1, 13.1], "optB88-vdW": [-0.8, 0.0, 13.0, 13.1, 13.1], "RPBE": [-0.77, 0.0, 13.0, 13.1, 13.1], "log10_prefactor": 13.1}, {"step": "CHCHCCHCH* → CHCHCCHC* + H*", "rev-vdW-DF2": [0.44, 1.2, 1.8, 3.9, 5.3], "r²SCAN+rVV10": [0.37, 1.21, 1.7, 3.8, 5.2], "optB88-vdW": [0.48, 1.25, 1.3, 3.4, 4.9], "RPBE": [0.5, 1.24, 1.3, 3.4, 4.9], "bonds_at_the_saddle": "C–H 1.46 Å", "log10_prefactor": 14.4}, {"step": "CHCHCCHC* → CHCCHC* + CH*", "rev-vdW-DF2": [-0.4, 1.25, 0.4, 2.7, 4.2], "r²SCAN+rVV10": [-0.44, 1.28, 0.2, 2.5, 4.1], "optB88-vdW": [-0.26, 1.3, -0.1, 2.2, 3.9], "RPBE": [-0.42, 1.24, 0.6, 2.8, 4.4], "bonds_at_the_saddle": "C–C 2.03 Å", "log10_prefactor": 13.7}, {"step": "Ir(C2H4)* → Ir* + C2H4*", "rev-vdW-DF2": [0.26, 5.0, 6.3, 7.2], "r²SCAN+rVV10": [0.28, 0.68, 5.1, 6.4, 7.2], "optB88-vdW": [0.24, 5.1, 6.3, 7.2], "RPBE": [0.52, 1.0, 1.7, 3.6, 4.8], "bonds_at_the_saddle": "Ir–C 3.28 Å", "log10_prefactor": 12.4}, {"step": "C2H4* → CH2CH* + H*", "times": "2", "rev-vdW-DF2": [-0.41, 0.29, 11.2, 11.4, 11.5], "r²SCAN+rVV10": [-0.57, 0.18, 12.3, 12.3, 12.3], "optB88-vdW": [-0.24, 0.45, 9.4, 10.0, 10.3], "RPBE": [-0.2, 0.47, 9.2, 9.8, 10.2], "bonds_at_the_saddle": "C–H 1.47 Å", "log10_prefactor": 13.9}, {"step": "CH2CH* → C2H2* + H*", "times": "2", "rev-vdW-DF2": [-0.76, 0.27, 10.6, 11.0, 11.4], "r²SCAN+rVV10": [-0.83, 0.22, 11.0, 11.4, 11.7], "optB88-vdW": [-0.77, 0.27, 10.5, 11.0, 11.3], "RPBE": [-0.74, 0.26, 10.6, 11.1, 11.4], "bonds_at_the_saddle": "C–H 1.44 Å", "log10_prefactor": 13.4}, {"step": "C2H2* → CHC* + H*", "times": "2", "rev-vdW-DF2": [0.21, 0.94, 4.5, 6.1, 7.2], "r²SCAN+rVV10": [0.11, 0.92, 4.7, 6.2, 7.3], "optB88-vdW": [0.27, 1.0, 3.9, 5.6, 6.8], "RPBE": [0.26, 0.98, 4.1, 5.7, 6.9], "bonds_at_the_saddle": "C–H 1.47 Å", "log10_prefactor": 14.3}, {"step": "2 CHC* → CHCCHC*", "rev-vdW-DF2": [0.23, 1.59, -4.1, -1.1, 1.0], "r²SCAN+rVV10": [0.32, 1.7, -5.3, -2.1, 0.1], "optB88-vdW": [0.22, 1.63, -4.5, -1.5, 0.7], "RPBE": [0.25, 1.61, -4.2, -1.2, 0.9], "bonds_at_the_saddle": "C–C 1.84 Å", "log10_prefactor": 12.9}, {"step": "CH* → C* + H*", "rev-vdW-DF2": [0.09, 1.03, 3.5, 5.2, 6.5], "r²SCAN+rVV10": [0.01, 1.06, 3.3, 5.0, 6.3], "optB88-vdW": [0.13, 1.09, 2.9, 4.8, 6.1], "RPBE": [0.14, 1.08, 3.0, 4.8, 6.1], "bonds_at_the_saddle": "C–H 1.46 Å", "log10_prefactor": 14.3}, {"step": "Ir* → Ir(s)", "reaction_energy_eV": {"rev-vdW-DF2": -0.85, "r²SCAN+rVV10": -0.91, "optB88-vdW": -0.74, "RPBE": -0.7}}, {"step": "H* + O* → OH*", "times": "9", "rev-vdW-DF2": [-0.02, 0.82, 5.0, 6.5, 7.5], "r²SCAN+rVV10": [-0.02, 0.93, 3.8, 5.5, 6.7], "optB88-vdW": [-0.04, 0.86, 4.6, 6.1, 7.2], "RPBE": [-0.07, 0.84, 4.8, 6.2, 7.3], "bonds_at_the_saddle": "O–H 1.40 Å", "log10_prefactor": 13.6}, {"step": "2 OH* → H2O* + O*", "times": "9/2", "rev-vdW-DF2": [0.47, 0.47, 9.8, 10.8, 11.4], "r²SCAN+rVV10": [0.59, 0.59, 8.5, 9.7, 10.6], "optB88-vdW": [0.47, 0.47, 9.8, 10.8, 11.3], "RPBE": [0.35, 0.35, 10.9, 11.2, 11.5], "bonds_at_the_saddle": "O–H 1.22 Å, H–O 1.22 Å", "log10_prefactor": 14.9}, {"step": "H2O* → H2O(g)", "times": "9/2", "rev-vdW-DF2": [0.56, 0.56, 9.5, 10.3, 10.9], "r²SCAN+rVV10": [0.72, 0.72, 7.8, 9.0, 9.7], "optB88-vdW": [0.56, 0.56, 9.5, 10.3, 10.9], "RPBE": [0.14, 0.14, 13.0, 13.1, 13.1], "log10_prefactor": 15.3}]}, {"dose": "H2O", "sum": "2 CHCCHC* + 45/2 H2O(g) + C* → 9 CO2(g) + 49/2 H2(g) + 9/2 O*", "steps": [{"step": "CHCCHC* → 2 CHC*", "times": "2", "rev-vdW-DF2": [-0.23, 1.36, -0.3, 2.1, 3.9], "r²SCAN+rVV10": [-0.32, 1.38, -0.5, 1.9, 3.7], "optB88-vdW": [-0.22, 1.4, -0.8, 1.7, 3.5], "RPBE": [-0.25, 1.36, -0.3, 2.1, 3.9], "bonds_at_the_saddle": "C–C 1.84 Å", "log10_prefactor": 14.1}, {"step": "H2O(g) → H2O*", "times": "45/2", "rev-vdW-DF2": [-0.56, 0.0, 5.3, 5.2, 5.2], "r²SCAN+rVV10": [-0.72, 0.0, 5.3, 5.2, 5.2], "optB88-vdW": [-0.56, 0.0, 5.3, 5.2, 5.2], "RPBE": [-0.14, 0.0, 4.3, 4.3, 4.3]}, {"step": "CHC* → CH* + C*", "times": "4", "rev-vdW-DF2": [1.35, -0.8, 1.6, 3.3], "r²SCAN+rVV10": [-0.71, 1.35, -0.9, 1.6, 3.3], "optB88-vdW": [-0.47, 1.4, -1.4, 1.1, 2.9], "RPBE": [-0.56, 1.35, -0.8, 1.6, 3.3], "bonds_at_the_saddle": "C–C 1.95 Å", "log10_prefactor": 13.5}, {"step": "CO2* → CO2(g)", "times": "9", "rev-vdW-DF2": [0.3, 0.3, 13.0, 13.1, 13.1], "r²SCAN+rVV10": [0.59, 0.59, 10.5, 11.6, 12.3], "optB88-vdW": [0.24, 0.24, 13.0, 13.1, 13.1], "RPBE": [-0.64, 0.0, 13.0, 13.1, 13.1], "log10_prefactor": 15.7}, {"step": "HCO* → CO* + H*", "times": "9", "rev-vdW-DF2": [-0.87, 0.71, 7.1, 8.4, 9.3], "r²SCAN+rVV10": [-0.95, 0.84, 5.7, 7.2, 8.3], "optB88-vdW": [-0.91, 0.65, 7.7, 8.9, 9.7], "RPBE": [-1.19, 0.41, 10.3, 11.0, 11.5], "bonds_at_the_saddle": "C–H 1.17 Å", "log10_prefactor": 14.6}, {"step": "C* + H* → CH*", "times": "5", "rev-vdW-DF2": [-0.09, 0.95, 3.2, 4.9, 6.2], "r²SCAN+rVV10": [-0.01, 1.04, 2.1, 4.1, 5.5], "optB88-vdW": [-0.13, 0.96, 3.1, 4.9, 6.1], "RPBE": [-0.14, 0.94, 3.3, 5.0, 6.2], "bonds_at_the_saddle": "C–H 1.46 Å", "log10_prefactor": 13.3}, {"step": "2 H* → H2*, with no saddle by assumption", "times": "49/2", "note": "Many starts of H2* fell apart as they relaxed on the learned potential PET-MAD, so the simulation lets it split and rejoin with no saddle, beside any path that has one. DFT didn't test that.", "reaction_energy_eV": {"rev-vdW-DF2": 1.24, "r²SCAN+rVV10": 1.51, "optB88-vdW": 1.13, "RPBE": 1.04}}, {"step": "H2* → H2(g)", "times": "49/2", "rev-vdW-DF2": [0.05, 0.05, 11.7, 11.6, 11.6], "r²SCAN+rVV10": [0.07, 0.07, 11.5, 11.5, 11.4], "optB88-vdW": [0.06, 0.06, 11.5, 11.5, 11.5], "RPBE": [-0.03, 0.0, 12.6, 12.3, 12.2], "log10_prefactor": 12.1}, {"step": "CO* + O* → CO2*", "times": "9", "rev-vdW-DF2": [0.86, 0.95, 2.3, 4.0, 5.2], "r²SCAN+rVV10": [0.84, 1.04, 1.4, 3.3, 4.6], "optB88-vdW": [0.95, 1.0, 1.4, 3.2, 4.5], "RPBE": [1.14, 1.14, -0.6, 1.6, 3.1], "bonds_at_the_saddle": "C–O 1.71 Å", "log10_prefactor": 12.4}, {"step": "H2O* + O* → 2 OH*", "times": "45/2", "rev-vdW-DF2": [-0.47, 0.0, 13.0, 13.1, 13.1], "r²SCAN+rVV10": [-0.59, 0.0, 13.0, 13.1, 13.1], "optB88-vdW": [-0.47, 0.0, 13.0, 13.1, 13.0], "RPBE": [-0.35, 0.0, 12.8, 12.4, 12.2], "bonds_at_the_saddle": "O–H 1.22 Å, H–O 1.22 Å", "log10_prefactor": 13.1}, {"step": "OH* → H* + O*", "times": "45", "rev-vdW-DF2": [0.02, 0.84, 6.2, 7.4, 8.3], "r²SCAN+rVV10": [0.02, 0.94, 5.1, 6.5, 7.5], "optB88-vdW": [0.04, 0.9, 5.6, 6.9, 7.9], "RPBE": [0.07, 0.91, 5.4, 6.8, 7.7], "bonds_at_the_saddle": "O–H 1.40 Å", "log10_prefactor": 14.8}, {"step": "CH* + O* → HCO*", "times": "9", "rev-vdW-DF2": [0.26, 0.91, 2.9, 4.6, 5.8], "r²SCAN+rVV10": [0.32, 1.0, 1.9, 3.8, 5.1], "optB88-vdW": [0.23, 0.84, 3.7, 5.2, 6.3], "RPBE": [0.28, 0.93, 2.7, 4.4, 5.7], "bonds_at_the_saddle": "C–O 1.99 Å", "log10_prefactor": 12.6}]}]}, "competing_reactions": {"fastest_steps_of_each_reactant_and_ligand": {"Ir(C2H4)2(Cp)*": [{"step": "Ir(C2H4)2(Cp)* → Ir(C2H4)2* + (Cp)*", "values": "as above"}, {"step": "Ir(C2H4)2(Cp)* → Ir(cyclo[CCHCHCHCH])(C2H4)2* + H*", "rev-vdW-DF2": [-3.48, 7.8, 8.6, 9.2], "r²SCAN+rVV10": [-3.82, 0.51, 8.5, 9.2, 9.7], "optB88-vdW": [-3.32, 6.6, 7.7, 8.4], "RPBE": [-2.55, 0.74, 6.0, 7.2, 8.0], "bonds_at_the_saddle": "C–H 1.47 Å", "log10_prefactor": 13.7}, {"step": "Ir(C2H4)2(Cp)* + H* → Ir(C2H4)2* + CpH*", "note": "Its top isn't a converged saddle, but is held where a learned potential's was.", "rev-vdW-DF2": [-3.41, 0.4, 7.9, 8.6, 9.1], "r²SCAN+rVV10": [-3.61, 0.38, 8.1, 8.8, 9.3], "optB88-vdW": [-3.39, 0.42, 7.6, 8.4, 8.9], "RPBE": [-2.79, 0.41, 7.7, 8.5, 9.0], "log10_prefactor": 12.1}, {"step": "Ir(C2H4)2(Cp)* → Ir(C2H4)2Cp(g)", "rev-vdW-DF2": [1.6, 1.6, 0.5, 3.5, 5.5], "r²SCAN+rVV10": [2.0, 2.0, -3.7, 0.0, 2.5], "optB88-vdW": [1.54, 1.54, 1.2, 4.0, 5.9], "RPBE": [-0.09, 0.0, 13.0, 13.1, 13.1], "log10_prefactor": 17.6}], "H2O*": [{"step": "H2O* + O* → 2 OH*", "values": "as above"}, {"step": "H2O* → H2O(g)", "values": "as above"}, {"step": "H2O* → OH* + H*", "rev-vdW-DF2": [-0.44, 0.7, 6.1, 7.1, 7.8], "r²SCAN+rVV10": [-0.57, 0.77, 5.3, 6.5, 7.2], "optB88-vdW": [-0.43, 0.71, 5.9, 7.0, 7.7], "RPBE": [-0.27, 0.77, 5.3, 6.4, 7.2], "bonds_at_the_saddle": "O–H 1.46 Å", "log10_prefactor": 13.2}], "C2H4*": [{"step": "C2H4* → CH2CH* + H*", "values": "as above"}, {"step": "C2H4* → 2 CH2*", "rev-vdW-DF2": [-0.02, 1.13, 1.7, 3.7, 5.1], "r²SCAN+rVV10": [-0.1, 1.11, 2.0, 3.9, 5.3], "optB88-vdW": [0.02, 1.21, 1.0, 3.1, 4.6], "RPBE": [0.04, 1.25, 0.5, 2.7, 4.2], "bonds_at_the_saddle": "C–C 1.98 Å", "log10_prefactor": 13.7}, {"step": "C2H4* → C2H4(g)", "rev-vdW-DF2": [1.68, 1.68, -0.7, 2.3, 4.4], "r²SCAN+rVV10": [1.92, 1.92, -3.2, 0.2, 2.6], "optB88-vdW": [1.63, 1.63, -0.1, 2.8, 4.8], "RPBE": [0.92, 0.92, 7.4, 9.0, 10.1], "log10_prefactor": 17.1}], "(Cp)*": [{"step": "(Cp)* → CHCHCHCHCH*", "values": "as above"}, {"step": "(Cp)* → cyclo[CCHCHCHCH]* + H*", "rev-vdW-DF2": [0.57, 1.29, 1.0, 3.2, 4.8], "r²SCAN+rVV10": [0.51, 1.31, 0.8, 3.0, 4.6], "optB88-vdW": [0.6, 1.32, 0.7, 2.9, 4.5], "RPBE": [0.62, 1.33, 0.7, 2.9, 4.5], "bonds_at_the_saddle": "C–H 1.62 Å", "log10_prefactor": 14.6}]}, "the_precursor_alone": {"about": "One dose and purge of the precursor on the clean face at 400 °C, in rev-vdW-DF2's simulation.", "gases_given_off_less_taken_up_per_nm2": {"H2(g)": 6.9, "Ir(C2H4)2Cp(g)": -1.6, "C2H4(g)": 0.12}, "left_on_each_nm2": {"CHCCHC*": 2.9, "C*": 2.1}, "one_of_its_routes": "Ir(C2H4)2Cp(g) → Ir(s) + 2 CHCCHC* + 9/2 H2(g) + C*", "steps": [{"step": "Ir(C2H4)2Cp(g) → Ir(C2H4)2(Cp)*", "values": "as above"}, {"step": "Ir(C2H4)2(Cp)* → Ir(C2H4)2* + (Cp)*", "values": "as above"}, {"step": "Ir(C2H4)2* → Ir(C2H4)* + C2H4*", "values": "as above"}, {"step": "(Cp)* → CHCHCHCHCH*", "values": "as above"}, {"step": "CHCHCHCHCH* → CHCHCCHCH* + H*", "values": "as above"}, {"step": "CHCHCCHCH* → CHCHCCHC* + H*", "values": "as above"}, {"step": "CHCHCCHC* → CHCCHC* + CH*", "values": "as above"}, {"step": "Ir(C2H4)* → Ir* + C2H4*", "values": "as above"}, {"step": "C2H4* → CH2CH* + H*", "times": "2", "values": "as above"}, {"step": "CH2CH* → C2H2* + H*", "times": "2", "values": "as above"}, {"step": "C2H2* → CHC* + H*", "times": "2", "values": "as above"}, {"step": "2 CHC* → CHCCHC*", "values": "as above"}, {"step": "CH* → C* + H*", "values": "as above"}, {"step": "2 H* → H2*, with no saddle by assumption", "times": "9/2", "values": "as above"}, {"step": "H2* → H2(g)", "times": "9/2", "values": "as above"}, {"step": "Ir* → Ir(s)", "values": "as above"}]}, "by_thermodynamics": {"about": "Each reactant's most favourable overall reaction by itself or with the film, whatever its rate, among the calculated solids and this network's gases, by rev-vdW-DF2's free energy at 300 °C.", "Ir(C2H4)2Cp": {"reaction": "Ir(C2H4)2Cp(g) → Ir(s) + 23/4 C(s) + 13/4 CH4(g)", "electronic energy, and free energy at 200, 300 and 400 °C with each gas at 1 bar, in eV": {"rev-vdW-DF2": [-5.13, -6.44, -6.68, -6.92], "r²SCAN+rVV10": [-5.27, -6.58, -6.82, -7.06], "optB88-vdW": [-5.21, -6.52, -6.77, -7.0], "RPBE": [-4.32, -5.63, -5.88, -6.11]}, "agreement": "The functionals agree on the sign at 300 °C, where they differ by up to 0.94 eV, or 14% of its mean size."}, "H2O": "none"}, "decomposition_in_the_gas": {"method": "Single points in Gaussian bases in our DFT code, on PBE0-D3(BJ) structures, for the single steps that a search with the learned potential OrbMol-v2 found likeliest. Saddles have transition-state theory's rates, and bonds that break without one a ceiling, from rejoining at every collision. The rates are for 10 Pa of the vapour in 100 Pa of N2, and are forward ones alone, so less is lost where the products rejoin. Surfaces, chains and routes of several steps aren't counted, and can be far faster. Against 5 measured rates of silanes' and aluminium alkyls' eliminations at high pressure, the rates were off by a mean factor of 18.1 in ωB97M-V, 19.8 in PBE0-D3(BJ) and 86.0 in r²SCAN-D4. As free-energy barriers, in ωB97M-V, 8 differences between them of over 0.2 eV (0.68 on average) were 29% off, and 100% had the right sign. So ωB97M-V missed our pass mark (tenfold, with differences under 50% off and 85% right in sign). No transition metal's rate was checked, nor the slowing at low pressure. These rates aren't in the simulation.", "Ir(C2H4)2Cp": {"fastest_at_400_°C": "Ir(C2H4)2Cp → Ir(C2H4)Cp + C2H4", "log10 of a ceiling on the calculated channels' forward rate per second at 200, 300 and 400 °C": {"ωB97M-V": [-3.6, 0.2, 2.9], "PBE0-D3(BJ)": [-4.6, -0.6, 2.2], "r²SCAN-D4": [-4.5, -0.5, 2.4], "ωB97M(2)": [-5.3, -1.1, 1.8], "CCSD(T)": [-4.0, -0.1, 2.7]}}, "H2O": {"fastest_at_400_°C": "H2O → OH + H", "log10 of a ceiling on the calculated channels' forward rate per second at 200, 300 and 400 °C": {"ωB97M-V": [-45.4, -36.0, -29.4], "PBE0-D3(BJ)": [-44.1, -35.0, -28.5], "r²SCAN-D4": [-44.1, -34.9, -28.5], "ωB97M(2)": [-45.7, -36.3, -29.6], "CCSD(T)": [-45.7, -36.3, -29.6]}}}}, "simulated_growth": {"about": "Simulated every 25 °C. Growth is the metal's atoms a nm² in the last cycle, and counts from 0.15. It's unlimited, as in chemical vapour deposition, if it's over 30 or if a dose of the precursor by itself still deposits over a quarter as much after 200 to 1,900 s of it, on the shared steps, which lack any traps or routes that this cycle's add. That deposit may then still be changing, by tenfold or more. What one reactant deposits otherwise is named at about that share, and etching is a net loss of the metal. Such rates assume an endless supply of gas. Self-limited growth needn't be saturated, since the cycle may clear the residues that stop a reactant by itself. A window is where growth is self-limited, the metal's share of the deposit is within 9 at.% of the film's, the precursor doesn't go on depositing with its residues, and no foreign solid is named. One is named only if it's favoured at the end of every dose (in unlimited growth, of the precursor's), among the elements and the incomplete set of compounds, nearly all binary, that were calculated. The face also has to hold over one atom a nm² of each of its foreign elements, even if only in whole ligands, so a solid may be favoured within a window too. Of several, the one that gains most for each of its atoms is named, though another may be more stable. All four functionals put every checked deposition from a halide, a carbonyl or RuO4 too far uphill, by about half of its enthalpy's mean size, so a lack of growth, or etching, may be false even where they agree.", "doubt": "The precursor's carbon has no sink in the model's main runs, so any that stays shuts the face, and limits the growth by assumption. A lack of deposition by the precursor alone, or a window's upper end, is therefore no sign that it's stable. In the other limit, if its carbon can also become graphite with no barrier, which may be too easy, the precursor alone first goes on depositing at 250 °C in rev-vdW-DF2. Only bare C atoms and chains become graphite, so any other fragments can jam the face, and delay that by over 100 K. Whether rev-vdW-DF2 has a window rests on which adsorbates are assumed to crowd each other.", "rev-vdW-DF2": {"outcomes": {"50 to 200 °C": "no growth of Ir, with solid C favoured", "225 to 650 °C": "self-limited growth"}, "°C": [100, 150, 200, 250, 300, 350, 400], "Ir in a cycle": [0, 0, 0, 1.9, 1.8, 1.7, 1.6], "Ir from the precursor alone, with no sink for its carbon": [0, 0, 0, 0, 0, 0, 0], "Ir from the precursor alone, if its residues can form solids, and its carbon graphite, with no barrier": [0, 0, 0, 2.5, 4.5, 17, 370], "C left in broken ligands by its first dose": [15, 16, 16, 17, 16, 15, 14], "at_200_°C_where_the_cycles_give_no_growth": {"left_on_each_nm2": {"O*": 7.7, "CHCCHC*": 4.1}, "most_limiting_step": "CHCCHC* → 2 CHC*, in the dose and purge of H2O. Its barrier on the bare face is 1.36 eV. Made ten times faster both ways, it raises the growth a few cycles later from 0.00014 to 0.00069, the most of 24 tried that pile up no residue. Over the last 20 of 200 more cycles the mean growth is 0.00077 with that haste, and 0.00013 without."}}, "r²SCAN+rVV10": {"outcomes": {"50 to 225 °C": "no growth of Ir, with solid C favoured", "250 °C": "no growth of Ir", "275 to 650 °C": "self-limited growth"}, "°C": [100, 150, 200, 250, 300, 350, 400], "Ir in a cycle": [0, 0, 0, 0.096, 1.9, 1.8, 1.7], "Ir from the precursor alone, with no sink for its carbon": [0, 0, 0, 0, 0, 0, 0], "Ir from the precursor alone, if its residues can form solids, and its carbon graphite, with no barrier": [0, 0, 0, 0.0057, 3.1, 6.5, 45], "C left in broken ligands by its first dose": [15, 16, 16, 17, 17, 16, 15], "at_250_°C_where_the_cycles_give_no_growth": {"left_on_each_nm2": {"O*": 6.5, "CHCCHC*": 4.0, "CHC*": 0.2, "C*": 0.077}, "most_limiting_step": "CHC* → CH* + C*, in the dose and purge of H2O. Its barrier on the bare face is 1.35 eV. Made ten times faster both ways, it raises the growth a few cycles later from 0.096 to 1.9, the most of 23 tried that pile up no residue. Over the last 20 of 200 more cycles the mean growth is 1.9 with that haste, and 0.096 without."}}, "optB88-vdW": {"outcomes": {"50 to 200 °C": "no growth of Ir, with solid C favoured", "225 to 650 °C": "self-limited growth"}, "°C": [100, 150, 200, 250, 300, 350, 400], "Ir in a cycle": [0, 0, 0, 2.1, 2.0, 1.8, 1.7], "Ir from the precursor alone, with no sink for its carbon": [0, 0, 0, 0, 0, 0, 0], "Ir from the precursor alone, if its residues can form solids, and its carbon graphite, with no barrier": [0, 0, 0, 2.7, 4.3, 8.3, 140], "C left in broken ligands by its first dose": [15, 16, 16, 16, 16, 14, 14], "at_200_°C_where_the_cycles_give_no_growth": {"left_on_each_nm2": {"O*": 7.7, "CHCCHC*": 4.2}, "most_limiting_step": "None was confirmed. Making CHCHCCHC* → CHCCHC* + CH* ten times faster both ways raises the growth a few cycles later from 4.3e-05 to 0.00026, the most of 21 tried that pile up no residue, but that gain fades. Over the last 20 of 200 more cycles the mean growth is 1.9e-05 with that haste, and 3.2e-05 without. No other step was followed so long."}}, "RPBE": {"outcomes": {"50 to 650 °C": "no growth of Ir"}, "°C": [100, 150, 200, 250, 300, 350, 400], "Ir in a cycle": [0, 0, 0, 0, 0, 0.0067, 0.01], "Ir from the precursor alone, with no sink for its carbon": [0, 0, 0, 0, 0, 0, 0], "Ir from the precursor alone, if its residues can form solids, and its carbon graphite, with no barrier": [0, 0, 0, 0, 0, 0, 0], "C left in broken ligands by its first dose": [0, 0.007, 0.013, 0.023, 0.036, 0.052, 0.07], "at_400_°C_where_the_cycles_give_no_growth": {"left_on_each_nm2": {"O*": 7.4}, "most_limiting_step": "Ir(C2H4)2(Cp)* → Ir(C2H4)2* + (Cp)*, in the dose and purge of Ir(C2H4)2Cp. Its barrier on the bare face is 0.18 eV. Made ten times faster both ways, it raises the growth a few cycles later from 0.01 to 0.092, the most of 30 tried that pile up no residue. Over the last 20 of 200 more cycles the mean growth is 0.092 with that haste, and 0.01 without."}}, "rev-vdW-DF2, if every adsorbate crowds every other": {"50 to 650 °C": "no growth of Ir, with solid C favoured"}}, "one_simulated_cycle": {"about": "Cycle 3 of rev-vdW-DF2's simulation at 325 °C, on each nm². Only the largest amounts are given.", "doses": [{"dose": "Ir(C2H4)2Cp", "gases_given_off_less_taken_up": {"H2O(g)": 7.1, "Ir(C2H4)2Cp(g)": -1.7, "H2(g)": 0.52, "CO2(g)": 0.3, "C2H4(g)": 0.045, "CO(g)": 0.021}, "left_after_its_purge": {"CHCCHC*": 3.3, "C*": 1.4}}, {"dose": "H2O", "gases_given_off_less_taken_up": {"H2(g)": 41, "H2O(g)": -38, "CO2(g)": 15}, "left_after_its_purge": {"O*": 7.7}}]}, "simulated_window_up_to_400_°C": {"rev-vdW-DF2": "225 to 400 °C", "r²SCAN+rVV10": "275 to 400 °C", "optB88-vdW": "225 to 400 °C", "RPBE": "none", "agreement": "The functionals disagree on whether there is one.", "rev-vdW-DF2, if every adsorbate crowds every other": "none", "rev-vdW-DF2, if the steps whose tops weren't found have no barrier": "225 to 400 °C", "what the precursor's own deposition leaves of each window if its carbon can also become graphite with no barrier": {"rev-vdW-DF2": "225 °C", "r²SCAN+rVV10": "275 °C", "optB88-vdW": "225 °C"}, "caveat": "Within rev-vdW-DF2's window, a long dose of the precursor by itself favours solid C. It might go on decomposing on that solid, which the model can't show, so a real window may end far lower.", "solids_within_a_cycle": "At 325 °C rev-vdW-DF2 favours solid C after Ir(C2H4)2Cp, by 1.19 eV an atom. The model keeps such atoms on top, for another dose to remove, so a real film may be less pure, or that solid."}}